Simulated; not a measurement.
{"formula": "RhP3O9", "space_group": "Cc", "property": "band gap under pressure", "method": {"name": "r²SCAN, from cells of slightly less and more volume with the shape and atoms relaxed, at 0 K", "program": "dft", "known_error": "In our tests of r²SCAN on nine mostly stiff crystals without moments, the gap's dE/d ln V was on average 1.0 eV from the measured one and its dE/dP 7 meV per GPa, though a soft crystal's error per GPa can be many times that."}, "notes": ["The remaining notes are on the crystal's structure and ground state.", "A real form can lie above another if it is made at high pressure or temperature. DFT can also misrank two forms, as r²SCAN puts rutile above anatase, and hcp Co above bcc.", "In our tests on compounds of Rh, Ir, Pd, Pt or Au with oxygen or a halogen, the gap in r²SCAN was typically 30 to 50% narrower than HSE06's, which may itself be too wide."], "caution": "The crystal's structure or ground state is in some doubt; see the notes after the results.", "structure": {"cell": {"a": 13.063, "b": 19.136, "c": 9.342, "beta": 127.12}, "sites": [["Rh", "4a", 0, 0.08, 0], ["Rh", "4a", 0.0024, 0.4115, 0.0044], ["Rh", "4a", 0.479, 0.2559, 0.9684], ["P", "4a", 0.1233, 0.1961, 0.3012], ["P", "4a", 0.1265, 0.1358, 0.807], ["P", "4a", 0.1443, 0.4746, 0.8383], ["P", "4a", 0.2239, 0.3541, 0.7118], ["P", "4a", 0.2501, 0.314, 0.2545], ["P", "4a", 0.266, 0.0184, 0.7743], ["P", "4a", 0.3484, 0.1379, 0.6565], ["P", "4a", 0.3523, 0.1966, 0.1569], ["P", "4a", 0.3681, 0.4679, 0.685], ["O", "4a", 0.0058, 0.2081, 0.2904], ["O", "4a", 0.0179, 0.1126, 0.8086], ["O", "4a", 0.041, 0.4691, 0.8609], ["O", "4a", 0.0919, 0.1669, 0.6368], ["O", "4a", 0.0973, 0.1672, 0.1333], ["O", "4a", 0.1284, 0.309, 0.5572], ["O", "4a", 0.135, 0.4658, 0.2282], ["O", "4a", 0.1352, 0.3365, 0.0726], ["O", "4a", 0.1504, 0.4031, 0.7589], ["O", "4a", 0.1599, 0.0202, 0.1137], ["O", "4a", 0.2097, 0.2637, 0.3504], ["O", "4a", 0.2162, 0.1448, 0.4625], ["O", "4a", 0.2197, 0.0726, 0.8532], ["O", "4a", 0.2174, 0.189, 0.9661], ["O", "4a", 0.2724, 0.4042, 0.6271], ["O", "4a", 0.2815, 0.477, 0.029], ["O", "4a", 0.3331, 0.0622, 0.7078], ["O", "4a", 0.3354, 0.2681, 0.2246], ["O", "4a", 0.3329, 0.3228, 0.8856], ["O", "4a", 0.3351, 0.3673, 0.392], ["O", "4a", 0.3517, 0.1883, 0.7812], ["O", "4a", 0.3683, 0.019, 0.4429], ["O", "4a", 0.3666, 0.1384, 0.274], ["O", "4a", 0.3999, 0.4943, 0.8583], ["O", "4a", 0.4592, 0.1414, 0.6487], ["O", "4a", 0.4594, 0.2076, 0.1436], ["O", "4a", 0.4822, 0.4492, 0.6916]], "relaxed_in": "r²SCAN", "starting_structure": "a calculated one from the Materials Project"}, "values": {"gap_slope_with_pressure_meV_per_GPa": 38.5, "gap_slope_with_log_volume_eV": -2.55, "least_direct_gap_slope_with_log_volume_eV": -2.55, "hydrostatic_bulk_modulus_GPa": 66.4}, "ground_state": {"method": "r²SCAN", "program": "dft", "energy_above_hull_meV_per_atom": 8, "band_gap_eV": 2.39, "magnetic_order": "none"}, "notes_on_the_results": {"notes": ["With 2% less and more volume (steps of 0.02 in ln V), and the shape and atoms relaxed, the pressure changes by +1.37 and −1.29 GPa, which is a bulk modulus of 66.4 GPa. Each 1% of volume changes a by 0.30%, b by 0.24% and c by 0.36%, and the angles too.", "The r²SCAN gap changes by +50 meV when squeezed and by −52 meV when stretched, so dE/d ln V is −2.55 eV and dE/dP is 38.5 meV per GPa.", "The gap stays direct, so the least direct gap has nearly the same slope.", "The remaining notes are on the crystal's structure and ground state.", "The crystal lies 8 meV per atom above another structure of this formula, one built by analogy with a form of IrP₃O₉, in space group P-1."]}, "run_times": {"this_property": ["r²SCAN relaxation in a fixed cell, 7 runs (78 atoms, 45 k-points): from 74 s (1 step) to 3.1 min (6 steps) on 16 vCPUs (AMD EPYC), summing to 16 min.", "r²SCAN single point with band energies, 3 runs (78 atoms, 12 k-points): from 50 s (bands at 33 k-points) to 96 s (bands at 46 k-points) on 16 vCPUs (AMD EPYC), summing to 3.8 min.", "Together these used 5.4 vCPU-hours."]}}